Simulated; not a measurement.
{"formula": "Y2AuIn3", "space_group": "Pmm2", "property": "electric field gradients and quadrupole couplings", "method": {"name": "r²SCAN", "program": "dft", "known_error": "These runs use the DFT code's usual PAW data, as the ground state did."}, "notes": ["The gradients are for atoms at rest. Vzz is the tensor's principal value of largest size. A coupling is the size of eQVzz/h, for the isotope's tabulated quadrupole moment Q (Stone, IAEA, INDC(NDS)-0833, 2021). A site's number counts its element's sites in the structure's order.", "Spin–orbit coupling is left out, which can move the gradients at and beside Au and In. In our tests it moved some heavy elements' by next to nothing, and Bi's in Bi₂Se₃ by over half.", "The gradients are those of the magnetic state, whose order, uneven filling of the orbitals or slight distortion can give a site a gradient or an asymmetry that the structure's symmetry forbids. Where it makes a site's atoms differ, the largest is given. An NQR line leaves out the hyperfine field of that order, which would split it."], "caution": "Some of these results are doubtful; see the notes after them.", "structure": {"cell": {"a": 3.607, "b": 4.829, "c": 8.337}, "sites": [["Y", "1a", 0, 0, 0], ["Y", "1b", 0, 0.5, 0.4806], ["Au", "1c", 0.5, 0, 0.3192], ["In", "1c", 0.5, 0, 0.6472], ["In", "1d", 0.5, 0.5, 0.1622], ["In", "1d", 0.5, 0.5, 0.8229]], "relaxed_in": "r²SCAN", "starting_structure": "a calculated one from the Alexandria database"}, "values": {"sites": {"Y1": {"Vzz_1e21_V_per_m2": -3.97, "asymmetry": 0.39}, "Y2": {"Vzz_1e21_V_per_m2": -3.87, "asymmetry": 0.36}, "Au": {"Vzz_1e21_V_per_m2": 31.7, "asymmetry": 0.17, "Vzz_axis": "along a", "isotope": "197Au", "quadrupole_coupling_size_MHz": 419, "highest_NQR_line_MHz": 210}, "In1": {"Vzz_1e21_V_per_m2": 8.19, "asymmetry": 0.77, "isotope": "115In", "quadrupole_coupling_size_MHz": 153, "highest_NQR_line_MHz": 24.2}, "In2": {"Vzz_1e21_V_per_m2": 10.1, "asymmetry": 0.9, "isotope": "115In", "quadrupole_coupling_size_MHz": 189, "highest_NQR_line_MHz": 29.3}, "In3": {"Vzz_1e21_V_per_m2": 8.39, "asymmetry": 0.38, "isotope": "115In", "quadrupole_coupling_size_MHz": 157, "highest_NQR_line_MHz": 25.8}}}, "ground_state": {"method": "r²SCAN", "program": "dft", "energy_above_hull_meV_per_atom": 61, "magnetic_order": "ferromagnetic", "kind_of_order_is_decided_in_this_method": false}, "notes_on_the_results": {"notes": ["By Löwdin's projections in the DFT code, Au's d orbitals hold 9.62 electrons, and dxy + dx²−y² − (dxz + dyz)/2 − dz² is −0.07, with z along the axis of Vzz. These counts move charge from anions to cations, so they compare only between sites with like neighbours, and to about 0.03 electron. A positive imbalance makes Vzz more positive, but uneven p orbitals, which aren't counted, often outweigh it.", "The gradient at Au is less sure than the known error says. Those of linear gold(I) were 11 to 38% too small, and those of square-planar gold(III) up to 1.9 mm/s off, most of all where the measured one is near zero.", "At Y1, Y2, In1, In2 and In3, a coarser mesh of k-points may change the gradient by up to a quarter, or by 0.04 × 10²¹ V/m² where it is small.", "Where the asymmetry is near 1, Vzz's sign and axis say little.", "The remaining notes are on the crystal's structure and ground state.", "The magnetic order is undecided, since a rougher run with opposed spins, which are slight within the atomic spheres, ended near or below parallel spins and wasn't followed up. DFT often gives a metal weak moments that the real one lacks, so this one's may not be real."]}, "run_times": {"this_property": ["r²SCAN single point with electric field gradients (6 atoms, 2,688 k-points, spin-polarised): 3.0 min on 16 vCPUs (Intel Xeon).", "r²SCAN single point with electric field gradients on a coarser k-mesh as a check (6 atoms, 1,300 k-points, spin-polarised): 3.1 min on 4 vCPUs (Intel Xeon).", "r²SCAN single point (6 atoms, 600 k-points, spin-polarised): 2.6 min on 4 vCPUs (Intel Xeon).", "Together these used 71 vCPU-minutes."]}}